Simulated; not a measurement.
{"formula": "PrPmIn2Te4", "space_group": "P2/m", "property": "band gap", "method": {"name": "HSE06, without phonons or spin–orbit coupling", "program": "our DFT code", "known_error": "We have no test on a narrow gap among heavy atoms with 4f electrons in the core, and in our tests on 56 compounds of Tl, Pb or Bi, HSE06 without spin–orbit coupling missed the measured gap by 0.5 eV on average, and was usually too wide."}, "notes": ["Spin–orbit coupling, which is left out, may narrow or close this gap.", "In our tests on 257 tellurides, it took 0.2 eV off the gap in the median, and up to 0.6.", "Real 4f levels can lie within the gap, and absorb light below it.", "Coordinates of k are in the reciprocal axes of the conventional cell.", "The remaining notes are on the crystal's structure and ground state.", "Pr and Pm are calculated as trivalent, with their 4f electrons held in the core, so those moments and levels are left out. Their PAW files are pslibrary's, regenerated with an added f projector that was set by agreement with VASP.", "The ground state's values with spin–orbit coupling are our DFT code's without it, plus the changes that VASP finds in r²SCAN, since our DFT code can't add it with our PAW files that hold 4f electrons in the core."], "caution": "The crystal's structure or ground state is in some doubt; see the notes after the results.", "values": {"band_gap_eV": 0.08, "gap_type": "indirect", "valence_top_at": "zone-boundary point k = (0, 0, 0.5)", "conduction_bottom_at": "zone-boundary point k = (0.5, 0.5, −0.5)", "least_direct_gap_eV": 0.28, "least_direct_gap_at": "zone-boundary point k = (0, 0, 0.5)", "band_gap_with_spin_orbit_eV": null}, "structure": {"cell": {"a": 7.762, "b": 4.48, "c": 8.426, "beta": 107.87}, "sites": [["Pr", "1a", 0, 0, 0], ["Pm", "1e", 0.5, 0.5, 0], ["In", "1f", 0, 0.5, 0.5], ["In", "1g", 0.5, 0, 0.5], ["Te", "2m", 0.2602, 0, 0.7707], ["Te", "2n", 0.2471, 0.5, 0.2313]], "relaxed_in": "r²SCAN+rVV10", "starting_structure": "a calculated one from the Alexandria database"}, "ground_state": {"method": "r²SCAN+rVV10", "program": "our DFT code", "energy_above_hull_meV_per_atom": 44, "band_gap_eV": 0.0, "band_gap_with_spin_orbit_eV": 0.0, "magnetic_order_without_4f_moments": "none"}, "notes_on_the_results": {"notes": ["The gap with spin–orbit coupling isn't calculated, since our PAW files with 4f electrons in the core are only scalar-relativistic. The change that VASP finds in the ground state's gap can't stand in for it, since that gap is closed or may be inverted.", "The remaining notes are on the crystal's structure and ground state.", "The ground state's bands, in r²SCAN+rVV10, touch or overlap only slightly, and that functional can close a real gap."]}, "run_times": {"this_property": ["Our DFT code, HSE06 single point with band energies, 3 runs (8 atoms, 54 k-points): from 3.2 min (bands at 4 k-points) to 4.4 min (bands at 5 k-points) on 16 vCPUs (Intel Xeon), summing to 11 min."]}}